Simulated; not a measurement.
{"formula": "La3AtO7", "space_group": "Cmcm", "property": "effective masses", "method": {"name": "r²SCAN without spin–orbit coupling or phonons, as the bare bands' conductivity masses, averaged over each edge's carriers at 300 K", "program": "The DFT code and BoltzTraP2 26.3.1", "known_error": "Without spin–orbit coupling, masses in compounds of Tl, Pb, Bi, Po or At can be far off, and in our tests on two lead chalcogenides were about four times the measured ones or more."}, "notes": ["A carrier's mass is the harmonic mean over directions.", "The distance to the next band is the least at one k-point, among the states within 0.1 eV of the edge.", "Spin–orbit coupling on its heavy atoms can change the masses markedly.", "Coordinates of k are in the reciprocal axes of the conventional cell.", "The remaining notes are on the crystal's structure and ground state.", "Nearly all the compounds of At from which the hull is built are copies of like elements' compounds, so a missing competing phase is likelier than usual.", "Spin–orbit coupling, left out unless a result names it, is strong in At. In our r²SCAN tests it raised four astatides' formation energies by 0.2 eV per At atom, lowered KAtF₄'s by as much, and narrowed the astatides' gaps by up to 0.9 eV.", "The gap in r²SCAN is typically 20 to 30% too narrow, by our tests.", "With spin–orbit coupling a gap in r²SCAN is usually too narrow, so it needn't be nearer the real one than the gap without."], "caution": "Some of these results are doubtful; see the notes after them.", "structure": {"cell": {"a": 7.916, "b": 11.289, "c": 8.038}, "sites": [["La", "4a", 0, 0, 0], ["La", "8g", 0.2363, 0.2627, 0.25], ["At", "4b", 0, 0.5, 0], ["O", "4c", 0, 0.1355, 0.25], ["O", "4c", 0, 0.4276, 0.25], ["O", "4c", 0, 0.8711, 0.25], ["O", "16h", 0.2034, 0.3757, 0.528]], "relaxed_in": "r²SCAN", "starting_structure": "a guess, made by putting other elements into another crystal's structure, with its cell estimated from like compounds, by learned potentials and a fit to DFT's volumes"}, "values": {"electron_mass_mₑ": 1.7, "electron_masses_by_direction_mₑ": {"along c": 0.63, "along b": 14, "along a": 21}, "electron_density_of_states_mass_mₑ": 4.3, "effective_density_of_conduction_states_at_300_K_per_cm3": 2.2e+20, "conduction_bottom_at": "Γ", "distance_to_the_next_conduction_band_eV": 0.39, "hole_mass_mₑ": 1.7, "hole_masses_by_direction_mₑ": {"along c": 1.1, "along a": 1.9, "along b": 2.7}, "hole_density_of_states_mass_mₑ": 1.6, "effective_density_of_valence_states_at_300_K_per_cm3": 5.3e+19, "valence_top_at": "zone-boundary point k = (0, 1, 0)", "distance_to_the_next_valence_band_eV": 0.3}, "ground_state": {"method": "r²SCAN", "program": "dft", "energy_above_hull_meV_per_atom": 0, "magnetic_order": "none"}, "notes_on_the_results": {"notes": ["With spin–orbit coupling the conduction bottom is at the zone-boundary point k = (0.5, 0.5, 0), so the electrons' masses may differ from these."]}, "run_times": {"this_property": ["r²SCAN single point with band energies, 5 runs (22 atoms, 36 k-points): from 8 s (bands at 36 k-points) to 85 s (bands at 320 k-points) on 16 vCPUs, summing to 3.9 min.", "r²SCAN single point with band energies (22 atoms, 36 k-points, bands at 17 k-points): 44 s on 4 vCPUs (Intel Xeon).", "BoltzTraP2, band interpolation and Boltzmann transport (22 atoms, 4 bands, 473 irreducible k-points): 9 s on 4 vCPUs (Intel Xeon).", "Together these used 66 vCPU-minutes."]}}